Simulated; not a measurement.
{"formula": "BaNb2F11", "space_group": "Ibam", "property": "band gap", "method": {"name": "HSE06, without phonons or spin–orbit coupling", "program": "dft", "known_error": "In our tests HSE06 and r²SCAN disagreed on which magnets are half-metals, as on Co₂MnSi and Co₂FeSi, and we have no test of one spin's gap against measurement."}, "notes": ["HSE06 exaggerates a metal's splitting of the spins, and can make a half-metal of one that really has no such gap, or no moments.", "The calculation keeps the crystal's symmetry, so it could miss a gap that needs orbitals or charges to order, or atoms to pair.", "Spin–orbit coupling, which is left out, can open a gap in a partly filled 4d or 5d shell.", "An atomic sphere holds only a third to three quarters of a 4d or 5d ion's spin.", "The remaining notes are on the crystal's structure and ground state.", "Without a U, r²SCAN can turn an insulating oxide or halide with moments into a metal.", "r²SCAN can give a metal moments that are too large, or that the real one lacks, and can choose the wrong order."], "caution": "The crystal's structure or ground state is in some doubt; see the notes after the results.", "values": {"band_gap_eV": 0.0, "gap_of_one_spin_eV": 7.1, "sizes_of_the_largest_moments_within_atomic_spheres_μB": {"Nb": 0.24}}, "structure": {"cell": {"a": 7.696, "b": 10.136, "c": 12.106}, "sites": [["Ba", "4a", 0, 0, 0.25], ["Nb", "8j", 0.1287, 0.3211, 0], ["F", "4d", 0.5, 0, 0], ["F", "8j", 0.1379, 0.7161, 0], ["F", "16k", 0.0948, 0.1978, 0.1205], ["F", "16k", 0.247, 0.0769, 0.3896]], "relaxed_in": "r²SCAN", "starting_structure": "a calculated one from the Alexandria database"}, "ground_state": {"method": "r²SCAN", "program": "dft", "energy_above_hull_meV_per_atom": 51, "band_gap_eV": 0.0, "magnetic_order": "ferromagnetic", "kind_of_order_is_decided_in_this_method": false}, "notes_on_the_results": {"notes": ["The bands touch, cross or nearly do, so any gap is under 0.05 eV.", "The band edges aren't followed once the gap has closed, so how far the bands overlap or have crossed is unknown.", "It is a half-metal in HSE06: the minority spin has a gap of 7.10 eV, with the Fermi level about 5.9 eV above the gap's lower edge.", "In r²SCAN it is a half-metal too.", "The remaining notes are on the crystal's structure and ground state.", "The magnetic order is undecided, since the lowest states are too close to rank with confidence."]}, "run_times": {"this_property": ["HSE06 single point with band energies, 2 runs (28 atoms, 45 k-points, bands at 6 k-points, spin-polarised): 8.5 to 9.5 min each on 32 vCPUs (AMD EPYC).", "PBEsol+U single point, 2 runs (28 atoms, 2×2×2 k-mesh, spin-polarised): 16 to 18 s each on 4 vCPUs (AMD EPYC).", "PBEsol+U search for the lowest filling of the orbitals (28 atoms, 2×2×2 k-mesh, spin-polarised, light settings): 3.0 min on 4 vCPUs (AMD EPYC).", "Together these used 9.8 vCPU-hours."]}}